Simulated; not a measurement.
{"formula": "AgAlTeS", "space_group": "I2_12_12_1", "property": "Pockels effect", "method": {"name": "r²SCAN perturbation theory for χ⁽²⁾, the Raman tensors and the Born charges, and r²SCAN+rVV10 finite displacements for the vibrations at Γ, in a clamped cell at 0 K and at low optical frequency", "program": "The DFT code, with our own scripts for combining those by Veithen, Gonze and Ghosez's formula", "known_error": "In our tests of χ⁽²⁾, from which the electrons' part follows, on CdTe, ZnGeP₂, GaAs and ZnO, whose gaps in r²SCAN are under 1.5 eV, the largest entries were 1.2, 1.2, 1.35 and 3.2 times those measured with infrared light (ZnO's by Zu et al., arXiv:2304.14532), and a smaller entry was far rougher."}, "notes": ["The electrons' response keeps r²SCAN's own gap, which is about 1.5 eV on its k-mesh, though a mesh can miss the band edges. The electrons' part of r doesn't rest on the vibrations, and is given for its own best directions.", "The values leave out spin–orbit coupling.", "The remaining notes are on the crystal's structure and ground state.", "r²SCAN+rVV10 puts Cu's and Ag's filled d levels too high, so such a compound's gap is typically 0.6 to 1.1 eV too narrow, and can close."], "values": {"largest_r_pm_per_V": null, "largest_n3r_pm_per_V": null, "largest_n3r_over_the_permittivity_along_the_field_pm_per_V": null, "largest_electrons_part_pm_per_V": 1.26, "refractive_indices_for_light_polarised": {"along a": 2.526, "along b": 2.599, "along c": 2.541}}, "structure": {"cell": {"a": 5.844, "b": 6.264, "c": 11.018}, "sites": [["Ag", "4c", 0, 0.25, 0.0933], ["Al", "4c", 0, 0.25, 0.6125], ["Te", "4a", 0.2596, 0, 0.25], ["S", "4b", 0.25, 0.5547, 0]], "relaxed_in": "r²SCAN+rVV10", "starting_structure": "a calculated one from the Open Quantum Materials Database"}, "ground_state": {"method": "r²SCAN+rVV10", "program": "dft", "energy_above_hull_meV_per_atom": 66, "magnetic_order": "none"}, "notes_on_the_results": {"notes": ["No r is given. A polar vibration, at 12i cm⁻¹, is too near zero to tell whether the crystal would distort, since for such a vibration a real frequency under 20 cm⁻¹ can't be told from an imaginary one. That vibration's kinetic energy is 74% Ag and 18% Te."]}, "run_times": {"this_property": ["r²SCAN DFPT Raman tensors and χ⁽²⁾ with their ground state (8 atoms, 4×4×4 k-mesh, 7×7×7 k-mesh for the density and further k-points of its own for the field's response): 3.6 min on 16 vCPUs (AMD EPYC).", "r²SCAN+rVV10 finite-difference Γ-point phonons with their ground state (8 atoms, 75 k-points): 42 s on 16 vCPUs (AMD EPYC).", "r²SCAN DFPT permittivity and Born charges with their ground state (8 atoms, 75 k-points, further k-points of its own for the field's response): 28 s on 16 vCPUs (AMD EPYC).", "Together these used 77 vCPU-minutes."]}}